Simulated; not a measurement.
{"material": "Fm-3m Al(100) on P4₂/mnm IrO₂(110)", "family": "joints between two conductors", "design": {"substrate": "IrO2", "film": "Al", "fit": 1}, "method": "One abrupt interface between two stoichiometric slabs in vacuum, at 0 K, with the film strained to the substrate. Indices are on the axes of each space group's standard setting. Each crystal was relaxed beforehand in r²SCAN+rVV10 in VASP. The learned potential PET-MAD ranked its faces and endings, and with D3 chose the arrangement, and but for magnetic metals and some other magnets set the film's thinning and inner displacements and each slab's far face, which DFT holds as they are. r²SCAN+rVV10 in our DFT code (PAW, 480 eV, dipole correction) relaxed up to 6 Å on each side of the interface, and the same atoms of each slab alone, for up to three pairs of endings. The values are those of the pair with the highest work of separation less the cost of its two cuts, which is the potential's less what the bare slabs gain in DFT.", "check_against_measurements": {"summary": "The works were compared with published values for 30 pairs. The 6 pairs of solid elements, whose values rest on estimated surface energies, were 0.27 J/m² off (root mean square), but the 24 of a metal on a carbide, nitride or boride, mostly measured as liquid drops and then raised by 28% (the median by which the solid metals' calculated surface energies exceed their liquids' measured surface tensions), were 1.3 J/m² too high on average, and their differences hardly beat predicting none (1.15 against 1.26 J/m²). The work functions of 41 faces, nearly all of elements, were 0.31 eV off, and 0.11 eV too low on average. Works between other compounds, and the distance, are unchecked. About a fifth of the library was added after this comparison: most of its magnets, ordered alloys and semimetals, every crystal of over 24 atoms, and those with Pr, Nd or a noble gas.", "properties": {"work of separation": {"bar": "missed, with an error in a change of 1.18 J/m², against a bar of 0.45 and 1.44 for predicting no change", "least_change_taken_as_resolved": "1.45 J/m²"}, "contact potential": {"bar": "missed, with an error in a change of 0.41 eV, against a bar of 0.30 and 0.82 for predicting no change", "least_change_taken_as_resolved": "0.45 eV"}}}, "warnings": ["Nothing tests how far the two crystals would react in time, or whether this interface could be grown. Other faces, endings or oxygen contents can give very different values."], "substrate": {"formula": "IrO2", "space_group": "P4_2/mnm", "lattice_lengths_A": [4.47, 4.47, 3.159], "face": "(110)", "cells_in_the_ending": 1, "outer_planes_before_relaxing": "O, Ir₂O₂ at 1.2 Å, O at 2.4 Å", "on_the_relaxed_bare_face": "each element's outermost atom lies at a depth of 0.0 Å for O and 1.2 Å for Ir", "bare_work_function_eV": 6.04}, "film": {"formula": "Al", "space_group": "Fm-3m", "lattice_lengths_A": [3.978, 3.978, 3.978], "face": "(100)", "cells_in_the_ending": 1, "outer_planes_before_relaxing": "Al, Al at 2.0 Å", "note": "The lattice lengths are the unstrained crystal's, and the bare levels the strained film's.", "bare_work_function_eV": 4.4}, "fit": "5 cells of Al(100) on 2 of IrO₂(110), with [031] along [001], in 39.9 Å² and 78 atoms; the film is strained by +0.5% and +0.4% in the plane and −0.4% along its normal", "values": {"work_of_separation_J_per_m2": 3.77, "shortest_distance_across_A": 1.78, "contact_potential_eV": -1.63}, "standard_errors": {}, "definitions": {"work_of_separation_J_per_m2": "The energy to part the interface into two relaxed slabs, with the film still strained.", "shortest_distance_across_A": "The shortest distance between an atom of the substrate and one of the film.", "contact_potential_eV": "The film's work function less the substrate's, on the bare faces that join."}, "search": ["the learned potential PET-MAD, with D3's dispersion, relaxed 32 placings, and has a work of separation of 3.88 J/m² for this one", "IrO₂ ends, before relaxing and in one cell of its face, in O, Ir₂O₂ at 1.2 Å, O at 2.4 Å"], "other_endings": [], "bonding": "shortest distance across 1.78 Å (Al–O, the film's atom first); contacts within 1.17 times their covalent radii and 0.7 Å of both atoms' shortest: Al–O 15.0 per nm² at 1.78–1.97 Å, Al–Ir 2.5 per nm² at 2.43 Å", "structure": {"cell_A": [[6.318, 0.0, 0.0], [0.0, 6.322, 0.0], [0.0, 0.0, 38.4]], "symbols": "O Ir Ir O O O O Ir Ir O O O O Ir Ir O O O O Ir Ir O O O O Ir Ir O O O O Ir Ir O O O O Ir Ir O O O O Ir Ir O O O Al Al Al Al Al Al Al Al Al Al Al Al Al Al Al Al Al Al Al Al Al Al Al Al Al Al Al Al Al Al", "substrate_atoms": 48, "positions_from_the_learned_potential_A": [[6.32, 0.02, 7.64], [6.32, 3.18, 8.87], [1.58, 0.02, 8.78], [1.58, 1.98, 8.75], [1.58, 4.38, 8.74], [6.32, 0.01, 10.03], [6.32, 3.14, 10.79], [0.0, 6.32, 11.98], [1.58, 3.16, 11.98], [1.58, 5.11, 11.97], [1.58, 1.21, 11.98], [0.0, 3.16, 13.2], [0.0, 0.0, 13.95], [6.32, 3.17, 15.16], [1.58, 6.31, 15.18], [1.58, 1.94, 15.19], [1.58, 4.37, 15.12], [6.32, 6.24, 16.39], [6.31, 3.36, 17.11], [0.03, 0.18, 18.54], [1.57, 3.25, 18.33], [1.62, 5.23, 18.78], [1.59, 1.31, 18.07], [6.27, 3.36, 19.72], [3.16, 0.02, 7.64], [3.16, 3.18, 8.87], [4.74, 0.02, 8.78], [4.74, 1.98, 8.75], [4.74, 4.38, 8.74], [3.16, 0.01, 10.03], [3.16, 3.14, 10.79], [3.16, 6.32, 11.98], [4.74, 3.16, 11.98], [4.74, 5.11, 11.97], [4.74, 1.21, 11.98], [3.16, 3.16, 13.2], [3.16, 0.0, 13.95], [3.15, 3.16, 15.16], [4.74, 6.31, 15.17], [4.74, 1.95, 15.19], [4.73, 4.37, 15.13], [3.17, 6.24, 16.37], [3.14, 3.28, 17.11], [3.18, 0.17, 18.48], [4.73, 3.26, 18.3], [4.73, 5.23, 18.87], [4.77, 1.31, 18.11], [3.17, 3.01, 19.66], [0.84, 4.28, 30.76], [1.48, 6.18, 28.74], [0.85, 4.28, 26.74], [1.48, 6.15, 24.74], [0.78, 4.32, 22.76], [1.65, 5.97, 20.49], [2.11, 1.75, 30.76], [2.74, 3.65, 28.74], [2.11, 1.75, 26.74], [2.74, 3.65, 24.66], [1.98, 1.67, 22.71], [2.81, 3.71, 21.27], [4.63, 3.02, 30.76], [5.27, 4.91, 28.74], [4.64, 3.02, 26.74], [5.24, 4.9, 24.77], [4.77, 2.96, 22.76], [5.42, 4.95, 20.58], [5.9, 0.49, 30.76], [0.21, 2.39, 28.74], [5.9, 0.49, 26.74], [0.24, 2.38, 24.77], [5.87, 0.44, 22.82], [0.03, 1.76, 20.59], [3.37, 5.55, 30.76], [4.0, 1.12, 28.74], [3.37, 5.55, 26.74], [4.0, 1.17, 24.75], [3.44, 5.68, 22.77], [3.67, 1.33, 20.57]], "relaxed_positions_A": [[6.32, 0.02, 7.64], [6.32, 3.18, 8.87], [1.58, 0.02, 8.78], [1.58, 1.98, 8.75], [1.58, 4.38, 8.74], [6.32, 0.01, 10.03], [6.32, 3.14, 10.79], [0.0, 6.32, 11.98], [1.58, 3.16, 11.98], [1.58, 5.11, 11.97], [1.58, 1.21, 11.98], [0.0, 3.16, 13.2], [0.0, 0.0, 13.95], [6.31, 3.16, 15.15], [1.58, 6.31, 15.17], [1.57, 1.94, 15.16], [1.58, 4.36, 15.12], [6.32, 6.21, 16.39], [6.31, 3.37, 17.09], [0.02, 0.22, 18.49], [1.57, 3.26, 18.29], [1.61, 5.23, 18.79], [1.58, 1.32, 17.93], [6.27, 3.38, 19.67], [3.16, 0.02, 7.64], [3.16, 3.18, 8.87], [4.74, 0.02, 8.78], [4.74, 1.98, 8.75], [4.74, 4.38, 8.74], [3.16, 0.01, 10.03], [3.16, 3.14, 10.79], [3.16, 6.32, 11.98], [4.74, 3.16, 11.98], [4.74, 5.11, 11.97], [4.74, 1.21, 11.98], [3.16, 3.16, 13.2], [3.16, 0.0, 13.95], [3.15, 3.15, 15.14], [4.74, 6.31, 15.17], [4.74, 1.94, 15.16], [4.73, 4.36, 15.12], [3.17, 6.21, 16.36], [3.14, 3.27, 17.08], [3.17, 0.19, 18.43], [4.73, 3.26, 18.27], [4.72, 5.22, 18.85], [4.76, 1.32, 17.93], [3.15, 3.04, 19.61], [0.85, 4.3, 30.64], [1.48, 6.2, 28.62], [0.86, 4.31, 26.62], [1.5, 6.19, 24.64], [0.78, 4.34, 22.7], [1.65, 6.04, 20.47], [2.12, 1.77, 30.64], [2.75, 3.67, 28.62], [2.12, 1.78, 26.62], [2.76, 3.68, 24.56], [1.98, 1.71, 22.63], [2.81, 3.76, 21.2], [4.64, 3.04, 30.64], [5.28, 4.94, 28.62], [4.65, 3.04, 26.62], [5.26, 4.93, 24.68], [4.76, 2.96, 22.69], [5.45, 4.95, 20.52], [5.91, 0.51, 30.64], [0.22, 2.41, 28.62], [5.91, 0.51, 26.62], [0.25, 2.39, 24.68], [5.89, 0.44, 22.74], [0.02, 1.79, 20.51], [3.38, 5.57, 30.64], [4.01, 1.14, 28.62], [3.38, 5.57, 26.62], [4.01, 1.18, 24.66], [3.46, 5.72, 22.68], [3.67, 1.37, 20.5]], "largest_force_eV_per_A": 0.024}, "run_times": ["structure search with the learned potential PET-MAD and D3 (78 atoms): 216 s on 16 vCPUs (AMD EPYC).", "r²SCAN+rVV10 relaxation of a slab in our DFT code, 3 runs (30 to 78 atoms): 32 to 127 s each on 16 vCPUs (AMD EPYC).", "r²SCAN+rVV10 single point of a slab in our DFT code, 3 runs (30 to 78 atoms): 19 to 118 s each on 16 vCPUs (AMD EPYC)."]}